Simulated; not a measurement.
{"formula": "Co6OF11", "space_group": "Cm", "property": "band gap", "method": {"name": "HSE06, without phonons or spin–orbit coupling", "program": "dft", "known_error": "In our tests on 44 magnetic insulators of 3d metals, HSE06 missed the measured gap, mostly an edge of absorption, by 0.7 eV on average, and was usually too wide."}, "notes": ["Whether the gap is direct is left open, since the calculated cell is nearly 3 copies of a smaller one, whose bands it folds together.", "Excitations within a partly filled d shell can absorb light far below this gap.", "The remaining notes are on the crystal's structure and ground state.", "r²SCAN+U can choose the wrong magnetic order, or give one to a crystal that really has none."], "values": {"band_gap_eV": 2.72, "gap_type": null, "least_direct_gap_eV": null, "sizes_of_the_largest_moments_within_atomic_spheres_μB": {"Co": 2.87, "O": 0.36}}, "structure": {"cell": {"a": 9.091, "b": 6.661, "c": 7.258, "beta": 110.01}, "sites": [["Co", "2a", 0, 0, 0], ["Co", "2a", 0.0066, 0, 0.4736], ["Co", "2a", 0.3214, 0, 0.3314], ["Co", "2a", 0.3313, 0, 0.8268], ["Co", "2a", 0.663, 0, 0.1588], ["Co", "2a", 0.668, 0, 0.6543], ["O", "2a", 0.094, 0, 0.2949], ["F", "2a", 0.232, 0, 0.0309], ["F", "2a", 0.4346, 0, 0.626], ["F", "2a", 0.5563, 0, 0.3588], ["F", "2a", 0.7665, 0, 0.9533], ["F", "2a", 0.9046, 0, 0.686], ["F", "4b", 0.1614, 0.1957, 0.6578], ["F", "4b", 0.3308, 0.3064, 0.3331], ["F", "4b", 0.4991, 0.1964, 0.9894]], "relaxed_in": "r²SCAN+U (U = 2.3 eV on Co)", "starting_structure": "a calculated one from the Alexandria database"}, "ground_state": {"method": "r²SCAN+U", "program": "dft", "energy_above_hull_meV_per_atom": 25, "band_gap_eV": 1.57, "magnetic_order": "ferrimagnetic"}, "run_times": {"this_property": ["HSE06 single point with band energies (18 atoms, 45 k-points, bands at 7 k-points, spin-polarised): 93 s on 16 vCPUs (AMD EPYC)."]}}